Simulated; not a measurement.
{"formula": "KFeMo2O8", "space_group": "C2/c", "property": "orbital make-up of the electronic states", "method": {"name": "r²SCAN+U (U = 2.5 eV on Fe and 2.7 eV on Mo), with Löwdin's projections of the states", "program": "our DFT code", "known_error": "In our tests on eleven compounds of Cr to Ni, VASP's U, which acts on other orbitals than our DFT code's, gave the d states 1 to 9 points more of the valence edge, in one made the lowest empty state another band's, and moved the d states' centre up by up to 0.4 eV and the anion's p down by up to 0.6 in the five where those were compared, while another choice of orbitals often changes a share by 10 to 60% of itself."}, "notes": ["Our DFT code projects the states on free atoms' orbitals, made orthogonal by Löwdin's method, and our own script averages over energy, so counts and shares are approximate.", "A shell's centre is the mean energy of the middle 80% of its filled states, over all its element's atoms, and its marks are the means around their 10% and 90% points. Its count includes its share of the bonds, so a formally empty shell has one too.", "What a shell has below the lowest energy that is counted, as in the 2s bands of N, O and F, is left out, so its count can be short.", "Energies are from the valence-band top, and states are counted down to −12 eV, or −17 for K 3p. A shell may have gaps between its marks, so its centre is a mean and needn't be a level. Weight in a distant band can pull a mark far out, and the centre too.", "The U lowers the filled states of the shell that it acts on and raises the empty ones, so these figures depend on its size.", "The shares of the highest filled and the lowest empty state are means over any states that are degenerate with them. Those within 0.3 eV can differ, since a flatter band nearby can outweigh that state.", "The rest of the states lies in shells that aren't named, such as most elements' outer s, or in no orbital, as between the atoms. Most metals' empty p shells aren't projected on, so their neighbours' counts and shares take in part of that weight.", "The remaining notes are on the crystal's structure and ground state.", "In our tests on oxides, the gap in r²SCAN with a U missed measured ones by 0.5 eV on average, and was about as often too wide as too narrow.", "r²SCAN+U can choose the wrong magnetic order, or give one to a crystal that really has none."], "structure": {"cell": {"a": 9.866, "b": 5.606, "c": 14.361, "beta": 90.8}, "sites": [["K", "4e", 0, 0.0542, 0.25], ["Fe", "4a", 0, 0, 0], ["Mo", "8f", 0.1711, 0.4779, 0.6186], ["O", "8f", 0.0766, 0.2097, 0.5998], ["O", "8f", 0.0924, 0.2795, 0.0601], ["O", "8f", 0.1584, 0.0596, 0.4185], ["O", "8f", 0.1729, 0.4592, 0.2359]], "relaxed_in": "r²SCAN+U (U = 2.5 eV on Fe and 2.7 eV on Mo)", "starting_structure": "a calculated one from the Materials Project"}, "values": {"filled_shells": {"K 3p": {"electrons_per_atom": 6.0, "centre_eV": -10.74, "lower_mark_eV": -10.8, "upper_mark_eV": -10.7}, "Fe 3d": {"electrons_per_atom": 5.5, "centre_eV": -5.4, "lower_mark_eV": -6.6, "upper_mark_eV": -1.5}, "Mo 4d": {"electrons_per_atom": 3.4, "centre_eV": -3.46, "lower_mark_eV": -4.6, "upper_mark_eV": -2.3}, "O 2p": {"electrons_per_atom": 4.8, "centre_eV": -1.89, "lower_mark_eV": -4.3, "upper_mark_eV": -0.3}}, "shares_within_0.3_eV_of_the_valence_band_top_percent": {"O 2p": 91, "Fe 3d": 6, "Mo 4d": 1, "the rest": 3}, "shares_within_0.3_eV_of_the_conduction_band_bottom_percent": {"Fe 3d": 81, "Mo 4d": 9, "O 2p": 8, "the rest": 1}, "shares_of_the_highest_filled_state_percent": {"O 2p": 85, "Fe 3d": 11, "Mo 4d": 1, "the rest": 4}, "shares_of_the_lowest_empty_state_percent": {"Fe 3d": 79, "Mo 4d": 14, "O 2p": 6, "the rest": 2}}, "ground_state": {"method": "r²SCAN+U", "program": "our DFT code", "energy_above_hull_meV_per_atom": 0, "magnetic_order": "antiferromagnetic"}, "notes_on_the_results": {"notes": ["The highest energy at which K 3p holds most of the states is −10.66 eV, and the next band begins 4.05 eV above that.", "The remaining notes are on the crystal's structure and ground state.", "The crystal's relaxation began in space group P-3c1 with 24 atoms in the primitive cell, and didn't keep that symmetry."]}, "run_times": {"this_property": ["Our DFT code, r²SCAN+U single point with density of states (48 atoms, 45 k-points, 240-point k-mesh for the density of states, spin-polarised): 6.3 min on 16 vCPUs (AMD EPYC)."]}}